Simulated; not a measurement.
{"formula": "LiTiBr4", "space_group": "P2/m", "property": "Bader charges", "method": {"name": "r²SCAN+U+rVV10 (U = 1.4 eV on Ti), with Bader's analysis of the density", "program": "our DFT code", "known_error": "In our tests on over 100 crystals, our DFT code's and VASP's mean charges of an element differed by 0.01 e in the median, and by about 0.3 e at most, in perchlorates, where our DFT code's match a calculation with all the electrons."}, "notes": ["A Bader charge is not an oxidation state: in a salt it's usually smaller, and in an alloy it also counts how the atoms share the space.", "Our own script averages the atoms' charges, and gives any maximum of the density on a bond between two like atoms of a non-metal or metalloid to those atoms.", "The remaining notes are on the crystal's structure and ground state.", "In our tests on five chlorides and bromides, the gap in r²SCAN with a U was up to 1.5 eV too narrow.", "r²SCAN+U+rVV10 can choose the wrong magnetic order, or give one to a crystal that really has none.", "A U can give moments to a compound with one d electron that really has none, as it does the metal SrVO₃, and VO₂, whose ions really pair."], "values": {"mean_charges_e": {"Li": 0.9, "Ti": 1.8, "Br": -0.68}, "mean_basin_volumes_Å3": {"Li": 3.7, "Ti": 10.4, "Br": 34.9}}, "structure": {"cell": {"a": 6.539, "b": 3.807, "c": 6.187, "beta": 90.44}, "sites": [["Li", "1a", 0, 0, 0], ["Ti", "1e", 0.5, 0.5, 0], ["Br", "2m", 0.3403, 0, 0.2425], ["Br", "2n", 0.1829, 0.5, 0.7629]], "relaxed_in": "r²SCAN+U+rVV10 (U = 1.4 eV on Ti)", "starting_structure": "a calculated one from the Alexandria database"}, "ground_state": {"method": "r²SCAN+U+rVV10", "program": "our DFT code", "energy_above_hull_meV_per_atom": 0, "magnetic_order": "antiferromagnetic", "kind_of_order_is_decided_in_this_method": false}, "run_times": {"this_property": ["Our DFT code, r²SCAN+U+rVV10 single point with Bader charges (12 atoms, 120 k-points, spin-polarised): 26 s on 16 vCPUs (Intel Xeon)."]}}